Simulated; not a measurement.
{"material": "amorphous Si₆₈Ca₂₅Zr₇ oxynitride with 5% N", "nominal_atomic_percent": {"Ca": 9.23, "N": 3.15, "O": 59.91, "Si": 25.12, "Zr": 2.59}, "how_its_cells_were_made": "The learned potential PET-MAD-S 1.6 cooled 6 melts of about 100 atoms (starting temperature 3700 to 4100 K) at 82 to 90 K/ps, with its pressure corrected to DFT's, to 45% of their starting temperature, and then to 300 K in a few ps. VASP, in r²SCAN+rVV10 without spin, then relaxed each glass's atoms and volume at 0 K. Springs kept the hot anions from pairing. So fast a quench leaves more disorder than a real glass has, and the composition may really crystallise or unmix.", "cells": 6, "density": {"method": "The volume that VASP's r²SCAN+rVV10 gave after the learned potential's quench.", "known_error": "It was 4% from the measured density (root mean square) in 45 oxide glasses and dense films.", "g_per_cm3": 2.77}, "thermal_conductivity": {"method": "Calculated by the harmonic theory of Allen and Feldman, in r²SCAN+rVV10 without spin, by our plane-wave PAW DFT code. That relaxed each cell's atoms again at its volume, to 0.003 eV/Å, and found its force constants by perturbation theory, at 500 eV and Γ. They were interpolated to 4×4×4 wavevectors, with the long-ranged forces of the Born charges. A mode's diffusivity sums its couplings to the others by the heat flux, and we gave that sum's delta function a Gaussian's standard deviation of 1.4 meV, which is four spacings of the lower half of the modes. The modes have Bose–Einstein statistics, and the structure is frozen at every temperature. Anharmonicity, the long free paths of sound waves, any electrons' heat and a film's interfaces are left out.", "known_error": "It usually reads low, and it failed its check on films. For about 55 bulk oxide glasses at room temperature, it gave a median 0.8 of the measured value, and 0.65 to 1.1 for eight in ten. About a quarter of those were measured as diffusivities, which we multiplied by our own heat capacities. For 19 oxide and nitride films the median was 0.8 too, but that range was 0.5 to 1.6, and it predicted the changes between one laboratory's films no better than assuming none. In–Zn and In–Ga–Zn oxides read 0.45 to 0.75, and no oxide of Hf or Zr could be checked. Other temperatures are nearly unchecked, and the cold values can be much lower still, as Si₃N₄'s was at 100 K.", "numerical_tests": "In tests on three to fourteen oxide cells each, other k-points, a higher cutoff or HSE06 moved the value at 300 K by under 2%. Twice the atoms moved Al₂O₃'s by 2%, and SiO₂'s by −1 ± 8%. VASP's force constants, with our own sum, agreed within 3% in two cells.", "cautions": ["Some of these results are doubtful; see the notes after them."], "at_300_k_w_per_m_k": 0.795, "its_standard_error_over_the_cells": 0.01, "by_cell_at_300_k_w_per_m_k": {"1": 0.733, "2": 0.804, "3": 0.805, "4": 0.825, "5": 0.78, "6": 0.825}, "thermal_diffusivity_at_300_k_mm2_per_s": 0.416, "by_temperature_w_per_m_k": {"100 K": 0.423, "150 K": 0.573, "200 K": 0.673, "250 K": 0.743, "300 K": 0.795, "400 K": 0.866, "500 K": 0.911, "600 K": 0.94}, "notes_on_the_results": {"cautions": ["In cells 3 and 6, some interpolated modes away from Γ are imaginary, and are left out.", "In cell 3, halving or doubling the Gaussian changes the value at 100 K by 12%."]}}, "minimum_thermal_conductivity": {"method": "Cahill and Pohl's formula, for comparison, with the speeds of sound from Voigt's averages of VASP's r²SCAN+rVV10 elastic constants. For those a learned potential proposed how the ions follow a strain.", "known_error": "For about 75 oxides and nitrides, the value at 300 K was a median 1.0 times the measured one, and 0.7 to 1.6 for eight in ten. Such cells' Young's moduli average about a fifth under the measured ones, so the speeds are probably a tenth low.", "longitudinal_and_transverse_speeds_km_per_s": [5.55, 3.13], "at_300_k_w_per_m_k": 1.0, "at_high_temperature_w_per_m_k": 1.1}, "thermodynamics": {"method": "Our harmonic sums over the same r²SCAN+rVV10 modes of our DFT code, at constant volume.", "known_error": "They weren't checked against measurements. They leave out anharmonicity, expansion, the glass transition and the configurational entropy.", "heat_capacity_j_per_g_k": {"100 K": 0.262, "150 K": 0.405, "200 K": 0.52, "250 K": 0.614, "300 K": 0.69, "400 K": 0.802, "500 K": 0.876, "600 K": 0.926}, "vibrational_entropy_at_300_k_j_per_k_and_mole_of_atoms": 15.8, "zero_point_energy_mev_per_atom": 93.0}, "vibrations": {"method": "Our sums over the same harmonic r²SCAN+rVV10 modes and Allen–Feldman diffusivities of our DFT code, with the cells pooled. A participation ratio is 1 where all atoms share a mode's energy equally.", "known_error": "They weren't checked against measurements. In four cells of various glasses, VASP's wavenumbers agreed within about 5 cm⁻¹ (root mean square). So small a cell describes the lowest band poorly, and overstates a localised mode's participation ratio.", "columns": ["per cent of the modes", "their mean diffusivity in mm²/s", "per cent of the conductivity at 300 K", "their mean participation ratio at Γ", "per cent of the infrared intensity at Γ, by the Born charges of every cell"], "by_wavenumber_per_cm": {"0 to 100": [6.2, 0.852, 19.6, 0.36, 0.5], "100 to 200": [14.5, 0.585, 30.4, 0.39, 2.1], "200 to 300": [14.3, 0.439, 21.0, 0.42, 5.0], "300 to 400": [13.1, 0.316, 12.4, 0.44, 6.1], "400 to 500": [11.9, 0.27, 8.3, 0.42, 10.0], "500 to 600": [7.0, 0.192, 3.0, 0.33, 5.5], "600 to 700": [4.6, 0.165, 1.3, 0.26, 3.6], "700 to 800": [5.6, 0.154, 1.2, 0.23, 5.7], "800 to 900": [3.9, 0.086, 0.4, 0.12, 9.8], "900 to 1000": [7.0, 0.145, 0.8, 0.16, 24.3], "1000 to 1100": [7.6, 0.229, 1.1, 0.2, 18.5], "1100 to 1200": [3.8, 0.218, 0.4, 0.11, 7.4], "1200 to 1300": [0.5, 0.108, 0.0, 0.03, 1.5]}}, "dielectric_response": {"method": "Perturbation theory in r²SCAN+rVV10 by our DFT code, on a shifted 2×2×2 mesh, with the ions' part from the harmonic modes at Γ. One soft mode can dominate that part in a cell, so these are medians over every cell.", "known_error": "These weren't themselves checked against measurements. In 356 oxide cells both constants were a median 2% above those of a method in VASP, whose static constant erred by about 25% against measured oxides. That one was 1.6 to 1.8 times too high for five of nine films with much La or Zr, and only 0.4 to 0.6 of the four highest measured constants, those of Nb₂O₅, SrTa₂O₆, LaLuO₃ and a bismuth borate.", "electronic_dielectric_constant": 2.64, "static_dielectric_constant": 7.64, "mean_born_charges_e": {"Ca": 2.38, "N": -2.06, "O": -1.78, "Si": 3.17, "Zr": 4.34}}, "run_times": ["r²SCAN+rVV10 relaxation, perturbation theory with a field and Allen–Feldman sums in our DFT code, 6 runs (98 to 103 atoms): 386 to 519 s each on 16 vCPUs (AMD EPYC)."]}